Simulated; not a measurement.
{"formula": "YBi2MnO6", "space_group": "P1", "property": "relaxed structure and formation energy", "method": {"name": "r²SCAN+U (U = 1.7 eV on Mn)", "program": "dft", "known_error": "On oxides and halides with a U in our tests, it missed measured formation enthalpies by 0.03 eV per atom and volumes by 1% on average. Its competing phases and elements may have used any of our builds. Put on one zero, their energies agreed within 0.13 meV per atom in nine of ten, but about one magnetic run in fifty ended in another state."}, "notes": ["A learned potential took the relaxation's first steps, and DFT finished it. No distortion of lower symmetry was looked for, except any that an order of spins or orbitals brings, so the crystal may be unstable against one.", "The values with spin–orbit coupling rest on a further run, with no atom moved and the spins started along c. All the others leave it out. In our tests on four compounds of Pb, formation energies lay 0.12 eV per atom below measured enthalpies on average without the coupling, and 0.03 below with it.", "The hull is built from a list of measured and predicted phases of these elements, in the same method. Most of those were relaxed by a learned potential and then loosely by DFT, which in a few left the potential's cell as it was.", "The energies of the metals with a U, and of O₂, F₂ and Cl₂, each have a shift that is fitted to measured formation enthalpies.", "A label such as Bi1 counts that element's sites, in the structure's order.", "Our list of phases has no other structure of this formula, so none was compared.", "In our tests on oxides, the gap in r²SCAN with a U missed measured ones by 0.5 eV on average, and was about as often too wide as too narrow.", "r²SCAN+U can choose the wrong magnetic order, or give one to a crystal that really has none."], "caution": "Some of these results are doubtful; see the notes after them.", "structure": {"cell": {"a": 5.543, "b": 5.789, "c": 6.037, "alpha": 118.32, "beta": 117.33, "gamma": 90.26}, "sites": [["Y", "1a", 0, 0, 0], ["Bi", "1a", 0.2503, 0.829, 0.549], ["Bi", "1a", 0.7973, 0.3465, 0.5756], ["Mn", "1a", 0.4947, 0.465, 0.9579], ["O", "1a", 0.1418, 0.157, 0.46], ["O", "1a", 0.1974, 0.6372, 0.9675], ["O", "1a", 0.3363, 0.1717, 0.9736], ["O", "1a", 0.6321, 0.6754, 0.8476], ["O", "1a", 0.7343, 0.2431, 0.8763], ["O", "1a", 0.8411, 0.6943, 0.4867]], "relaxed_in": "r²SCAN+U (U = 1.7 eV on Mn)", "before_relaxation": {"source": "a calculated one from the Alexandria database", "space_group": "P1", "cell": {"a": 5.637, "b": 5.877, "c": 6.016, "alpha": 118.21, "beta": 117.84, "gamma": 90.15}, "sites": [["Y", "1a", 0, 0, 0], ["Bi", "1a", 0.2671, 0.8403, 0.5602], ["Bi", "1a", 0.7989, 0.3509, 0.5714], ["Mn", "1a", 0.4955, 0.4699, 0.9669], ["O", "1a", 0.1357, 0.1679, 0.4673], ["O", "1a", 0.2035, 0.648, 0.9934], ["O", "1a", 0.3462, 0.1828, 0.9991], ["O", "1a", 0.6287, 0.6789, 0.8488], ["O", "1a", 0.7155, 0.2263, 0.8602], ["O", "1a", 0.8474, 0.6927, 0.4868]]}}, "values": {"formation_energy_eV_per_atom": -2.119, "energy_above_hull_meV_per_atom": 90, "band_gap_eV": 1.94, "gap_is_direct": false, "least_direct_gap_eV": 2.09, "density_g_per_cm3": 7.52, "volume_Å3_per_atom": 14.53, "magnetic_order": "ferromagnetic", "kind_of_order_is_decided_in_this_method": false, "net_moment_μB_per_formula_unit": 4.0, "formation_energy_with_spin_orbit_eV_per_atom": -2.033, "band_gap_with_spin_orbit_eV": 1.88, "dimensions_of_bonding": 3, "is_polar": true, "nearest_neighbours_Å": {"Mn–O": 1.92, "Bi–O": 2.17, "Y–O": 2.17}, "neighbours": {"Y": "6 O at 2.17 to 2.41 Å [YO₆ octahedron, uneven bonds, angles 74 to 110°]", "Bi1": "6 O (3 at 2.19 to 2.22 and 3 at 2.56 to 3.00 Å) [1 more O at 3.32 Å]", "Bi2": "6 O (5 at 2.17 to 2.42 and 1 at 2.95 Å) [2 more O at 3.39 to 3.44 Å]", "Mn": "6 O (4 at 1.92 to 1.97 and 2 at 2.35 to 2.44 Å) [MnO₆ octahedron, uneven bonds, angles 78 to 102°]", "O1 and O6": "1 Y at 2.18 to 2.41 Å, 2 Bi at 2.19 to 2.42 Å and 1 Mn at 2.35 to 2.44 Å", "O2, O3 and O5": "1 Mn at 1.92 to 1.97 Å, 2 Bi (1 at 2.17 to 2.32 and 1 at 2.73 to 3.00 Å) and 1 Y at 2.17 to 2.34 Å", "O4": "1 Mn at 1.93 Å, 1 Y at 2.27 Å and 2 Bi at 2.36 and 2.56 Å"}, "shortest_distances_of_other_pairs_Å": {"Bi–Mn": 3.12, "Y–Bi": 3.2, "Bi–Bi": 3.86, "Y–Mn": 3.9}, "lowest_mixture_of_other_formulas": [{"formula": "Bi2O3", "space_group": "P2_1/c", "share_of_atoms": 0.5, "formation_energy_eV_per_atom": -1.373, "structure_is_from": "the Materials Project"}, {"formula": "YMnO3", "space_group": "P6_3cm", "share_of_atoms": 0.5, "formation_energy_eV_per_atom": -3.046, "structure_is_from": "the Materials Project"}], "energy_above_that_mixture_meV_per_atom": 90}, "notes_on_the_results": {"notes": ["Another state ties with parallel spins, which are shown by convention.", "The lowest orders that were compared lie within 1 meV per magnetic atom of each other, so in this method the crystal would order only below about 10 K, if at all, unless other pairs of spins couple more strongly.", "Through its 6 O, Y shares a face with 1 Bi, edges with 3 Bi, and corners with 3 Bi and 6 Mn. Through its 6 O, Bi1 shares a face with 1 Mn, edges with 3 Y, and corners with 6 Bi (Bi–O–Bi 110 to 129°) and 3 Mn. Through its 6 O, Bi2 shares a face with 1 Y, edges with 3 Mn, and corners with 3 Y and 6 Bi (Bi–O–Bi 110 to 129°). Through its 6 O, Mn shares a face with 1 Bi, edges with 3 Bi, and corners with 6 Y and 3 Bi.", "The formation energy is relative to hcp Y (ferromagnetic in r²SCAN, unlike the real metal; the moments lower that metal by about 40 meV per Y atom), rhombohedral Bi, Mn's fitted energy and O₂'s fitted energy.", "The magnetic order is undecided, since the lowest states are too close to rank with confidence.", "The gap depends on the order: in r²SCAN+U and on the same k-points, another state, with opposed spins and no net moment, has a gap that is 0.08 eV wider.", "Occupations of the d shells' natural orbitals, out of 1 for each spin, with U = 1.7 eV on Mn: Mn, majority 1.00 × 2, 0.99, 0.98, 0.46 and minority 0.25, 0.12, 0.09, 0.07, 0.06.", "The electrons with a U may settle in several states, and this is the lowest that a search found in this cell.", "The band gap is indirect, from the zone-boundary point k = (0.5, 0, 0) to the zone-boundary point k = (0.5, −0.5, 0). Both edges of the gap belong to the majority spin. The least direct gap within one spin lies at a point near k = (0.47, 0.32, −0.16). Here k is in the reciprocal axes of the conventional cell."]}, "run_times": {"relaxation_and_ground_state": ["The learned potential PET-OMat, first guess at the structure, which DFT may not use (10 atoms): 8 s on 4 vCPUs (AMD EPYC).", "r²SCAN+U single point, 5 runs (10 atoms, spin-polarised): from 12 s (36 k-points, light settings) to 21 s (4×4×4 k-mesh) on 4 vCPUs (AMD EPYC), summing to 83 s.", "r²SCAN+U single point, 10 runs (spin-polarised): from 11 s (20 atoms, 32 k-points, light settings) to 34 s (20 atoms, 144 k-points) on 16 vCPUs (AMD EPYC), summing to 2.9 min.", "r²SCAN+U search for the lowest filling of the orbitals, 2 runs (10 atoms, 3×3×3 k-mesh, spin-polarised, light settings): 13 to 17 s each on 4 vCPUs (AMD EPYC).", "r²SCAN+U relaxation (10 atoms, 4×4×4 k-mesh, spin-polarised, 8 steps): 21 s on 16 vCPUs (AMD EPYC).", "r²SCAN+U single point with band energies, 3 runs (10 atoms, 288 k-points, spin-polarised): from 22 s (bands at 30 k-points) to 35 s (bands at 246 k-points) on 16 vCPUs (AMD EPYC), summing to 80 s.", "r²SCAN+U single point with band energies (10 atoms, 48 k-points, bands at 19 k-points, spin-polarised): 20 s on 4 vCPUs (AMD EPYC).", "r²SCAN+U+SOC single point with band energies (10 atoms, 48 k-points, bands at 19 k-points): 19 s on 16 vCPUs (AMD EPYC).", "Together these used 87 vCPU-minutes."]}}